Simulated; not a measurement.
{"formula": "LiAl", "space_group": "Fd-3m", "property": "relaxed structure and ground state", "method": {"name": "BEEF-vdW", "program": "VASP 6.6.1", "in_general": "The crystal is relaxed with density functional theory in VASP, a plane-wave PAW code, using BEEF-vdW, a nonlocal van der Waals functional that was trained on molecules, solids and surfaces, with spin. DFT starts from a learned potential's guess (PET-MAD or PET-OMat) where that lies near the starting structure, and from the starting structure too where the guess goes far. A few collinear magnetic orders are tried wherever a moment survives, and the relaxation keeps the starting symmetry unless such an order lowers it. All this is at 0 K, for perfectly ordered crystals, without zero-point energy, spin–orbit coupling or a Hubbard U. VASP gives the energies, forces and stresses, and our own optimiser moves the atoms and the cell, with the stress corrected for the finite cutoff."}, "structure": {"origin_choice": 2, "cell": {"a": 6.33}, "sites": [["Li", "8a", 0.125, 0.125, 0.125], ["Al", "8b", 0.375, 0.375, 0.375]], "relaxed_in": "BEEF-vdW", "starting_structure": "a calculated one from the Materials Project", "before_relaxation": {"space_group": "Fd-3m", "origin_choice": 2, "cell": {"a": 6.327}, "sites": [["Li", "8a", 0.125, 0.125, 0.125], ["Al", "8b", 0.375, 0.375, 0.375]]}}, "values": {"volume_Å3_per_atom": 15.85, "density_g_per_cm3": 1.78, "formation_energy_eV_per_atom": -0.175, "band_gap_eV": 0.0, "magnetic_order": "none"}, "notes_on_the_results": {"notes": ["Relaxed LiAl: space group Fd-3m, 4 atoms in the primitive cell, 15.85 Å³ per atom, 1.78 g/cm³", "Neighbours: Li has 4 Li at 2.74 Å and 10 Al (4 at 2.74 and 6 at 3.16 Å). Al has 10 Li (4 at 2.74 and 6 at 3.16 Å) and 4 Al at 2.74 Å.", "Formation energy: −0.175 eV per atom, from bcc Li (space group Im-3m) and fcc Al (space group Fm-3m).", "Magnetism: no moments survive from a start with parallel spins.", "Band gap (BEEF-vdW): none, as the valence and conduction bands overlap, by at least 0.46 eV. The density of states at the Fermi level, averaged over about 0.1 eV, is 0.20 per eV per atom."]}, "run_times": {"this_calculation": ["VASP, BEEF-vdW single point (4 atoms, 4×4×4 k-mesh, spin-polarised, light settings): 9 s on 16 vCPUs (AMD EPYC).", "The learned potential PET-OMat, finite-difference Hessian to precondition DFT's relaxation, 2 runs (4 atoms): 13 to 14 s each on 4 vCPUs (AMD EPYC).", "VASP, BEEF-vdW relaxation, 2 runs (4 atoms, 3 steps): 30 s (7×7×7 k-mesh) and 39 s (12×12×12 k-mesh) on 16 vCPUs (AMD EPYC).", "VASP, BEEF-vdW single point with band energies (4 atoms, 9×9×9 k-mesh, bands at 289 k-points): 44 s on 16 vCPUs (Intel Xeon).", "Together these used 34 vCPU-minutes."]}}